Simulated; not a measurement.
{"formula": "La2MgAlTe5", "space_group": "Cmc2_1", "property": "relaxed structure and formation energy", "method": {"name": "r²SCAN+rVV10", "program": "dft"}, "notes": ["A learned potential took the relaxation's first steps, and DFT finished it. No distortion of lower symmetry was looked for, except any that an order of spins or orbitals brings, so the crystal may be unstable against one.", "The values with spin–orbit coupling rest on a further run, with no atom moved. All the others leave it out.", "The hull is built from a list of measured and predicted phases of these elements, in the same method. Most of those were relaxed by a learned potential and then loosely by DFT, which in a few left the potential's cell as it was.", "The states at the Fermi level are averaged over about 0.1 eV.", "A label such as La1 counts that element's sites, in the structure's order.", "Our list of phases has no other structure of this formula, so none was compared."], "values": {"formation_energy_eV_per_atom": -1.294, "energy_above_hull_meV_per_atom": 93, "cohesive_energy_eV_per_atom": 4.24, "band_gap_eV": 0.0, "states_at_fermi_level_per_eV_per_atom": 0.25, "unenhanced_sommerfeld_coefficient_mJ_per_K2_per_mol_of_atoms": 0.58, "density_g_per_cm3": 5.87, "volume_Å3_per_atom": 30.37, "magnetic_order": "none", "formation_energy_with_spin_orbit_eV_per_atom": -1.285, "band_gap_with_spin_orbit_eV": 0.0, "states_at_fermi_level_with_spin_orbit_per_eV_per_atom": 0.25, "dimensions_of_bonding": 3, "is_polar": true, "nearest_neighbours_Å": {"Al–Te": 2.58, "Mg–Te": 2.87, "La–Te": 3.25}, "neighbours": {"La1 and La2": "8 Te at 3.25 to 3.66 Å", "Mg": "6 Te at 2.87 to 3.16 Å [MgTe₆ octahedron, angles 86 to 97°]", "Al": "4 Te (1 at 2.58 and 3 at 2.63 Å) [AlTe₄ tetrahedron, angles 94 to 113°]", "Te1": "2 Al at 2.63 Å (112° apart), 1 Mg at 3.16 Å and 2 La at 3.51 and 3.66 Å", "Te2": "2 Mg at 2.91 Å (97° apart) and 3 La (2 at 3.28 and 1 at 3.31 Å)", "Te3": "1 Al at 2.63 Å, 2 Mg at 3.04 Å and 3 La (2 at 3.50 and 1 at 3.58 Å)", "Te4": "1 Mg at 2.87 Å and 4 La (2 at 3.25 and 2 at 3.28 Å)", "Te5": "1 Al at 2.58 Å and 4 La (2 at 3.32 and 2 at 3.40 Å)"}, "shortest_distances_of_other_pairs_Å": {"Mg–Al": 3.62}, "lowest_mixture_of_other_formulas": [{"formula": "La3MgAlTe7", "space_group": "P6_3", "share_of_atoms": 0.889, "formation_energy_eV_per_atom": -1.474, "structure_is_by_analogy": true}, {"formula": "MgTe", "space_group": "P6_3mc", "share_of_atoms": 0.074, "formation_energy_eV_per_atom": -1.029, "structure_is_from": "the Materials Project"}, {"formula": "Al", "share_of_atoms": 0.037}], "energy_above_that_mixture_meV_per_atom": 93}, "structure": {"cell": {"a": 4.344, "b": 19.307, "c": 13.036}, "sites": [["La", "4a", 0, 0.1165, 0], ["La", "4a", 0, 0.1292, 0.3681], ["Mg", "4a", 0, 0.208, 0.6583], ["Al", "4a", 0, 0.434, 0.2301], ["Te", "4a", 0, 0.0463, 0.6205], ["Te", "4a", 0, 0.2876, 0.0101], ["Te", "4a", 0, 0.3118, 0.3184], ["Te", "4a", 0, 0.3561, 0.6805], ["Te", "4a", 0, 0.5013, 0.4015]], "relaxed_in": "r²SCAN+rVV10", "before_relaxation": {"source": "a calculated one from the Alexandria database", "space_group": "Cmc2_1", "cell": {"a": 4.358, "b": 19.557, "c": 13.039}, "sites": [["La", "4a", 0, 0.1163, 0], ["La", "4a", 0, 0.1279, 0.3693], ["Mg", "4a", 0, 0.2091, 0.6583], ["Al", "4a", 0, 0.4314, 0.2261], ["Te", "4a", 0, 0.0471, 0.6147], ["Te", "4a", 0, 0.2866, 0.0087], ["Te", "4a", 0, 0.3112, 0.32], ["Te", "4a", 0, 0.3568, 0.6811], ["Te", "4a", 0, 0.4997, 0.3985]]}}, "notes_on_the_results": {"notes": ["Through its 8 Te, La1 shares faces with 3 La, edges with 3 La, 3 Mg and 2 Al, and corners with 4 La, 3 Mg and 2 Al. Through its 8 Te, La2 shares faces with 3 La and 1 Mg, edges with 3 La and 2 Mg, and corners with 4 La, 2 Mg and 5 Al. Through its 6 Te, Mg shares a face with 1 La, edges with 5 La, 2 Mg and 2 Al, and corners with 5 La. Through its 4 Te, Al shares edges with 2 La and 2 Mg, and corners with 7 La and 2 Al (Al–Te–Al 112°).", "The formation energy is relative to double hcp La, hcp Mg, fcc Al and trigonal Te.", "No lower state came from starting with parallel or opposed spins.", "Its electrons could fill whole bands, but these overlap the next by at least 1.12 eV."], "on_the_method": {"known_error": "On compounds with a large volume per atom in our tests, it missed measured formation enthalpies by 0.06 eV per atom and volumes by 1.7% on average. Its competing phases and elements may have used any of our builds. Put on one zero, their energies agreed within 0.13 meV per atom in nine of ten, but about one magnetic run in fifty ended in another state."}}, "run_times": {"relaxation_and_ground_state": ["The learned potential PET-MAD, first guess at the structure, which DFT may not use (18 atoms): 16 s on 4 vCPUs (AMD EPYC).", "r²SCAN+rVV10 single point (18 atoms, 20 k-points, spin-polarised): 70 s on 4 vCPUs (Intel Xeon).", "r²SCAN+rVV10 single point, 11 runs: from 17 s (18 atoms, 81 k-points, light settings) to 72 s (36 atoms, 40 k-points, spin-polarised, light settings) on 16 vCPUs (Intel Xeon), summing to 6.9 min.", "r²SCAN+rVV10 relaxation (18 atoms, 80 k-points, 6 steps): 38 s on 16 vCPUs (Intel Xeon).", "r²SCAN+rVV10 single point with band energies (18 atoms, 80 k-points, bands at 99 k-points): 74 s on 16 vCPUs (Intel Xeon).", "r²SCAN+rVV10 single point with density of states (18 atoms, 60 k-points, 480-point k-mesh for the density of states): 63 s on 16 vCPUs (Intel Xeon).", "r²SCAN+rVV10+SOC single point with density of states (18 atoms, 60 k-points, 480-point k-mesh for the density of states): 5.5 min on 16 vCPUs (Intel Xeon).", "Together these used 4.2 vCPU-hours."]}}